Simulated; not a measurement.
{"material": "amorphous SiO₂/largely crystalline HfO₂ with an oxide layer of 75% V and 25% Sn", "family": "dipole layers between amorphous silica and largely crystalline hafnia", "design": {"dopant": "Sn", "codopant": "V", "share": 75}, "added_cations_1e14_per_cm2": {"Sn": 1.81, "V": 5.44}, "method": "Learned potentials made this structure. NEP89 quenched the two films, and PET-MAD relaxed them, and then, with every mass set to 25 u, melted the middle of the stack at 5000 K, held it at 3200 K for 4.5 ps, cooled it to 1400 K in 9 ps and then to 100 K, and relaxed it. r²SCAN at 500 eV (PAW, Γ point, dipole correction) then relaxed it for up to 12 steps, towards 0.12 eV/Å. Atoms tagged 0 stayed where the potentials put them, and those tagged 2 moved as one body. The undoped stacks' and crystalline oxides' values were calculated beforehand in the DFT code, with the same PAW files. A threshold shift is the vacuum step of a blank, which is the same stack with a layer of HfO₂, less this stack's.", "check_against_measurements": "This method missed its check: for six elements, differences between mean shifts were 0.32 V off, where 0.25 was allowed and predicting no change gives 0.44. That supports a large change's direction, and not its size. The other quantities are unchecked. No measured shift was compared for Sn. No measured shift was compared for V.", "limits": "There is no silicon channel, gate metal or fixed charge, and the layer was put at the interface by hand. The potentials have no explicit long-range electrostatics. PET-MAD's energies favour large dipoles more than r²SCAN's do, so it probably exaggerates differences between layers. The slab's free faces can set its gap. The melt's height is fixed by an assumed volume for each oxide, which the added thickness mostly repeats.", "note": "This is one small glass. Its step scatters from glass to glass by 0.6 to 1.2 V, depending on the layer, so only the mean of many is a prediction. A state's shares are as the DFT code divides it among the atoms, and another division would give other shares.", "zero_of_the_shifts": "The blank only adds HfO₂ to HfO₂, which should shift nothing, yet its vacuum step lies 0.26 ± 0.05 V from that of the stack with no layer, for an unknown cause. So the zero of these shifts is unsure by about that much, and those from the blank were mostly more negative than the measured ones. This layer's mean shift is negative from the blank and positive from the stack with no layer, so the calculation doesn't show which way it moves a threshold.", "threshold_shift_of_all_cells_V": {"mean": -0.144, "standard_error": 0.078, "cells": 119, "mean_from_the_stack_with_no_layer": 0.134}, "left_out_of_the_mean_because": "the gap was under 0.2 eV", "r2SCAN": {"vacuum_step_hafnia_less_silica_eV": -1.232, "slab_gap_eV": 0.017, "highest_filled_state_shares": {"O": 0.84, "Si": 0.0, "Hf": 0.05, "V": 0.01, "Sn": 0.1}, "lowest_empty_state_shares": {"O": 0.59, "Si": 0.02, "Hf": 0.02, "V": 0.02, "Sn": 0.36}, "threshold_shift_V": -0.045, "largest_force_left_eV_per_angstrom": 0.488, "dopants": {"Sn": {"effective_coordination_number": 4.33, "oxygen_bond_angstrom": 2.042, "share_of_its_oxygens_on_Si": 0.78, "share_of_its_oxygens_on_Hf": 0.33}, "V": {"effective_coordination_number": 4.03, "oxygen_bond_angstrom": 1.736, "share_of_its_oxygens_on_Si": 0.18, "share_of_its_oxygens_on_Hf": 0.55}}, "Si_O_Si_bridges": 41, "oxygens_on_one_Si": 14, "O_O_bonds": 0}, "structure_from_the_learned_potentials": {"cell_angstrom": [10.5, 10.5, 30.0], "elements": "O O O O O O Si O Si Si Si O O O O O Si Si Si O O O O O O Si Si Si O O O Si O O O O Si O O O O Si O O O O Si Si O O Si Si O O Si O O O O O Si Si Si Si O O O Si O O O Si O O Hf O O Hf Hf Hf O O O Hf O O O O Hf O O O Hf O O Hf O O O O Hf O Hf O O Hf O O O O O O Hf Hf Hf O Hf Hf O O O Hf Hf O Hf O O O Hf O Hf O O O O O O O O Hf Hf O O Hf O V V O O O O O O O O O O O V V O V O Sn O O O Sn V O O", "tags": "010001100100101110101101100111011110100001101111011100001100000110101010222211121121122122122121222111221222211122111111122211121211212121222211111111111111111111111111111", "positions_angstrom": [[2.609, 7.785, 8.301], [6.762, 6.404, 12.227], [5.663, 5.964, 8.518], [4.306, 8.141, 6.352], [8.296, 1.01, 6.189], [5.024, 0.096, 13.475], [6.062, 3.4, 17.36], [8.242, 5.737, 7.513], [5.286, 4.387, 8.452], [6.55, 0.278, 14.053], [10.488, 8.053, 6.467], [6.395, 3.799, 7.442], [1.052, 3.027, 12.813], [2.153, 3.563, 5.733], [5.314, 3.808, 9.936], [9.338, 0.091, 10.806], [2.074, 3.779, 11.804], [8.825, 5.439, 6.026], [1.246, 8.198, 9.147], [3.838, 4.085, 7.79], [4.723, 1.314, 10.176], [6.729, 9.56, 15.062], [0.274, 1.742, 6.022], [5.964, 2.626, 12.223], [2.6, 0.396, 12.478], [6.728, 1.001, 6.519], [0.624, 3.317, 6.267], [3.511, 0.589, 13.786], [7.775, 6.846, 9.793], [4.61, 5.006, 13.693], [6.477, 1.127, 8.147], [5.665, 0.315, 9.307], [1.56, 5.334, 11.99], [6.759, 10.153, 10.294], [1.376, 2.898, 15.461], [6.797, 8.0, 7.537], [0.667, 3.498, 9.423], [1.538, 8.068, 5.949], [9.853, 0.628, 8.217], [2.889, 5.972, 6.277], [6.051, 10.086, 6.096], [0.338, 5.907, 11.08], [1.087, 9.774, 9.623], [4.785, 4.361, 5.373], [9.518, 2.875, 17.39], [2.088, 3.652, 10.149], [0.4, 2.458, 14.224], [10.434, 0.463, 9.691], [9.567, 6.902, 5.729], [0.302, 2.009, 9.968], [7.929, 10.042, 11.411], [8.029, 6.96, 11.396], [9.976, 4.324, 5.697], [4.895, 9.647, 8.417], [7.15, 6.618, 8.33], [6.222, 2.207, 5.536], [0.191, 0.885, 14.03], [8.194, 8.507, 11.76], [7.487, 4.775, 5.264], [0.604, 3.731, 7.821], [3.409, 4.463, 6.256], [5.507, 8.925, 7.099], [6.265, 3.812, 5.822], [4.873, 2.712, 11.055], [1.0, 7.242, 10.409], [0.049, 7.833, 8.118], [10.318, 4.745, 10.032], [2.859, 7.511, 6.717], [9.448, 6.289, 11.814], [9.984, 9.557, 6.118], [0.051, 6.716, 14.536], [9.77, 0.587, 6.61], [8.979, 3.619, 22.722], [1.986, 8.87, 22.729], [7.23, 10.284, 23.208], [3.73, 1.224, 24.737], [0.37, 7.512, 20.913], [5.705, 8.523, 20.678], [2.272, 8.202, 20.614], [5.481, 2.371, 24.31], [7.514, 9.51, 17.566], [8.998, 0.453, 18.991], [3.735, 8.915, 24.688], [2.84, 3.124, 16.683], [7.542, 2.53, 20.291], [1.982, 6.148, 22.92], [7.232, 6.475, 24.732], [1.6, 7.823, 16.577], [7.231, 5.034, 23.206], [1.982, 3.62, 22.725], [4.9, 3.375, 16.233], [5.484, 3.617, 22.724], [3.731, 10.283, 23.211], [6.455, 6.854, 17.9], [8.981, 8.868, 22.726], [8.961, 3.956, 20.537], [0.233, 6.475, 24.734], [5.48, 0.897, 22.922], [7.232, 1.225, 24.732], [0.274, 4.82, 21.103], [6.031, 8.429, 16.506], [6.785, 1.972, 17.59], [8.98, 2.372, 24.308], [3.733, 3.666, 24.682], [0.116, 10.141, 21.026], [1.984, 7.619, 24.312], [1.982, 0.898, 22.921], [0.231, 1.226, 24.735], [3.733, 6.473, 24.733], [2.657, 10.186, 14.896], [5.167, 1.826, 19.983], [2.229, 9.578, 19.069], [0.231, 10.285, 23.21], [3.732, 5.034, 23.206], [9.249, 8.505, 20.621], [8.624, 5.285, 18.955], [5.601, 3.707, 20.579], [0.484, 0.784, 19.441], [7.449, 7.62, 20.557], [7.313, 4.263, 16.714], [7.197, 10.168, 21.083], [5.482, 7.62, 24.308], [1.982, 2.371, 24.31], [0.231, 8.916, 24.685], [2.396, 9.795, 16.842], [3.71, 4.402, 21.003], [9.708, 8.521, 18.567], [8.981, 0.895, 22.92], [1.844, 3.672, 20.407], [5.48, 8.869, 22.723], [3.762, 0.529, 19.464], [4.194, 8.913, 16.867], [5.482, 6.146, 22.918], [0.533, 0.116, 17.475], [7.229, 8.917, 24.682], [2.255, 6.676, 19.051], [7.232, 3.668, 24.684], [3.715, 9.929, 21.156], [0.228, 3.667, 24.681], [0.231, 5.035, 23.207], [8.982, 7.62, 24.311], [8.982, 6.147, 22.92], [9.424, 2.995, 14.715], [7.038, 0.804, 19.351], [3.03, 5.275, 16.586], [10.324, 7.174, 16.016], [9.244, 9.731, 17.418], [3.702, 2.071, 14.457], [10.415, 2.596, 20.056], [2.25, 1.666, 20.218], [6.7, 1.734, 14.791], [2.132, 3.722, 18.447], [7.171, 4.87, 21.161], [8.831, 0.766, 16.218], [5.464, 9.845, 19.126], [8.607, 6.619, 16.448], [5.587, 4.219, 18.648], [0.376, 5.753, 17.145], [1.974, 6.26, 17.452], [6.096, 5.831, 13.802], [5.991, 6.966, 15.081], [8.57, 2.404, 16.196], [4.074, 7.396, 20.748], [5.409, 3.105, 14.103], [3.59, 3.232, 11.947], [9.758, 8.868, 15.924], [3.174, 1.154, 17.496], [0.992, 9.773, 13.18], [7.724, 5.772, 17.614], [7.573, 0.257, 12.792], [7.044, 4.545, 14.219]]}, "structure_after_r2SCAN": {"cell_angstrom": [10.5, 10.5, 30.0], "elements": "O O O O O O Si O Si Si Si O O O O O Si Si Si O O O O O O Si Si Si O O O Si O O O O Si O O O O Si O O O O Si Si O O Si Si O O Si O O O O O Si Si Si Si O O O Si O O O Si O O Hf O O Hf Hf Hf O O O Hf O O O O Hf O O O Hf O O Hf O O O O Hf O Hf O O Hf O O O O O O Hf Hf Hf O Hf Hf O O O Hf Hf O Hf O O O Hf O Hf O O O O O O O O Hf Hf O O Hf O V V O O O O O O O O O O O V V O V O Sn O O O Sn V O O", "tags": "010001100100101110101101100111011110100001101111011100001100000110101010222211121121122122122121222111221222211122111111122211121211212121222211111111111111111111111111111", "positions_angstrom": [[2.609, 7.785, 8.301], [6.987, 6.183, 12.28], [5.663, 5.964, 8.518], [4.306, 8.141, 6.352], [8.296, 1.01, 6.189], [5.578, -0.415, 13.562], [6.999, 3.112, 17.231], [8.242, 5.737, 7.513], [5.286, 4.387, 8.452], [7.135, -0.055, 14.025], [10.488, 8.053, 6.467], [6.395, 3.799, 7.442], [1.413, 3.021, 12.9], [2.153, 3.563, 5.733], [5.416, 3.785, 9.921], [9.489, -0.157, 10.681], [2.299, 3.772, 11.763], [8.825, 5.439, 6.026], [1.269, 8.213, 9.12], [3.838, 4.085, 7.79], [4.774, 1.276, 10.191], [7.598, 9.274, 14.988], [0.274, 1.742, 6.022], [6.215, 2.45, 12.091], [3.08, 0.116, 12.526], [6.728, 1.001, 6.519], [0.624, 3.317, 6.267], [4.145, 0.258, 13.763], [7.816, 6.756, 9.793], [5.236, 4.72, 13.943], [6.477, 1.127, 8.147], [5.705, 0.286, 9.296], [1.745, 5.313, 11.902], [6.834, 10.125, 10.252], [2.097, 2.337, 15.441], [6.797, 8.0, 7.537], [0.749, 3.449, 9.417], [1.538, 8.068, 5.949], [9.853, 0.628, 8.217], [2.889, 5.972, 6.277], [6.051, 10.086, 6.096], [0.484, 5.902, 11.05], [1.231, 9.809, 9.523], [4.785, 4.361, 5.373], [10.354, 2.777, 17.962], [2.195, 3.519, 10.142], [0.957, 2.327, 14.292], [10.528, 0.432, 9.632], [9.567, 6.902, 5.729], [0.334, 1.977, 9.983], [8.061, 9.921, 11.281], [8.147, 6.85, 11.37], [9.976, 4.324, 5.697], [4.895, 9.647, 8.417], [7.15, 6.618, 8.33], [6.222, 2.207, 5.536], [0.455, 0.824, 13.891], [8.155, 8.396, 11.736], [7.487, 4.775, 5.264], [0.604, 3.731, 7.821], [3.409, 4.463, 6.256], [5.507, 8.925, 7.099], [6.265, 3.812, 5.822], [5.033, 2.676, 11.029], [1.069, 7.292, 10.425], [0.049, 7.833, 8.118], [10.471, 4.735, 10.03], [2.859, 7.511, 6.717], [9.606, 6.275, 11.812], [9.984, 9.557, 6.118], [0.891, 6.442, 14.368], [9.77, 0.587, 6.61], [10.219, 2.954, 22.482], [3.226, 8.205, 22.489], [8.469, 9.618, 22.967], [4.969, 0.559, 24.496], [1.555, 6.782, 20.661], [6.861, 7.868, 20.39], [3.466, 7.577, 20.401], [6.721, 1.706, 24.07], [8.691, 9.324, 17.402], [10.231, -0.012, 18.934], [4.975, 8.25, 24.447], [3.722, 2.543, 16.511], [8.718, 1.936, 20.058], [3.222, 5.483, 22.679], [8.472, 5.809, 24.491], [2.62, 7.315, 16.361], [8.471, 4.368, 22.966], [3.222, 2.955, 22.485], [5.784, 2.995, 16.183], [6.724, 2.952, 22.483], [4.97, 9.618, 22.97], [7.464, 6.653, 18.047], [10.221, 8.203, 22.485], [10.162, 3.36, 20.078], [1.473, 5.809, 24.494], [6.72, 0.231, 22.682], [8.472, 0.56, 24.492], [1.465, 4.273, 20.797], [7.045, 8.195, 16.553], [7.879, 1.731, 17.414], [10.22, 1.706, 24.067], [4.972, 3.001, 24.441], [1.38, 9.371, 20.829], [3.223, 6.954, 24.071], [3.222, 0.233, 22.681], [1.471, 0.561, 24.494], [4.973, 5.807, 24.492], [3.173, 9.914, 14.854], [6.385, 1.194, 19.707], [3.359, 9.004, 18.879], [1.471, 9.62, 22.97], [4.972, 4.368, 22.965], [10.425, 7.786, 20.438], [9.687, 5.14, 18.766], [6.848, 3.06, 20.399], [1.721, 0.231, 19.448], [8.633, 6.978, 20.506], [8.227, 4.065, 16.667], [8.355, 9.525, 20.767], [6.722, 6.955, 24.067], [3.221, 1.706, 24.069], [1.47, 8.251, 24.445], [3.356, 9.25, 16.766], [4.936, 3.79, 20.825], [10.815, 8.069, 18.327], [10.221, 0.23, 22.679], [3.099, 3.082, 20.266], [6.72, 8.203, 22.482], [4.96, -0.065, 19.199], [5.162, 8.569, 16.578], [6.722, 5.48, 22.677], [1.644, -0.215, 17.441], [8.469, 8.252, 24.442], [3.334, 6.134, 18.768], [8.471, 3.002, 24.443], [4.986, 9.278, 20.868], [1.468, 3.002, 24.44], [1.471, 4.37, 22.967], [10.222, 6.955, 24.07], [10.222, 5.482, 22.679], [10.156, 2.986, 15.059], [8.21, 0.203, 19.135], [3.799, 4.676, 16.296], [11.25, 6.875, 15.867], [10.444, 9.428, 17.343], [4.402, 1.737, 14.398], [11.669, 1.946, 20.236], [3.538, 1.09, 20.035], [7.254, 1.371, 14.761], [3.104, 3.129, 18.289], [8.446, 4.232, 20.89], [10.018, 0.693, 16.386], [6.62, 9.187, 18.737], [9.5, 6.557, 16.341], [6.543, 3.801, 18.582], [1.216, 5.395, 16.92], [2.883, 5.734, 17.204], [6.715, 5.548, 13.914], [6.889, 6.6, 15.268], [9.573, 2.246, 16.588], [5.236, 6.745, 20.49], [6.138, 2.819, 14.034], [3.822, 3.282, 11.953], [11.029, 8.725, 15.712], [4.229, 0.619, 17.317], [1.507, 9.74, 13.551], [8.693, 5.589, 17.525], [7.942, 0.194, 12.668], [7.726, 4.219, 14.064]]}, "run_times": ["melt and quench of 2 cells with the learned potential PET-MAD, 64 runs (171 atoms): 2,137 to 6,844 s each on 4 vCPUs (AMD EPYC, Intel Xeon).", "r²SCAN relaxation, 128 runs (171 atoms): 112 to 1,856 s each on 16 vCPUs (AMD EPYC, Intel Xeon).", "HSE06 single point, 4 runs (171 atoms): 634 to 1,281 s each on 16 vCPUs (AMD EPYC, Intel Xeon)."]}